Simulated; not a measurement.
{"formula": "Dy3Zn11", "space_group": "Immm", "property": "relaxed structure and formation energy", "method": {"name": "r²SCAN", "program": "our DFT code", "known_error": "On compounds of trivalent lanthanides with 4f in the core in our tests, it missed measured volumes by 1.5% and five formation enthalpies by 0.1 eV per atom on average. Its competing phases and elements may have used one too. Put on one zero, their energies agreed within 0.13 meV per atom in nine of ten, but about one magnetic run in fifty ended in another state."}, "notes": ["A learned potential took the relaxation's first steps, and DFT finished it. No distortion of lower symmetry was looked for, except any that an order of spins or orbitals brings, so the crystal may be unstable against one.", "The hull is built from a list of measured and predicted phases of these elements, in the same method. Most of those were relaxed by a learned potential and then loosely by DFT, which in a few left the potential's cell as it was.", "The states at the Fermi level are averaged over about 0.1 eV.", "A label such as Dy1 counts that element's sites, in the structure's order.", "The formation energy is relative to hcp Dy (taken without spin, though weak 5d moments would lower it by about 20 meV per atom) and hcp Zn.", "Our list of phases has no other structure of this formula, so none was compared.", "Dy is calculated as trivalent, with its 4f electrons held in the core, so their moment and levels are left out. Its PAW file is pslibrary's, regenerated with an added f projector that was set by agreement with VASP.", "Holding 4f in the core leaves false steps in formation energy from one lanthanide to the next. The energy above the hull mostly cancels these steps. A frozen 4f shell overstates the lanthanides' contraction. In our r²SCAN tests against measured cells, insulators' volumes were typically 2% too large with Pr or Nd and 1 to 2% too small with Dy to Tm, against 0.5% too large with Y, La or Lu."], "structure": {"cell": {"a": 4.331, "b": 8.734, "c": 12.794}, "sites": [["Dy", "2a", 0, 0, 0], ["Dy", "4i", 0, 0, 0.293], ["Zn", "2d", 0.5, 0, 0.5], ["Zn", "4h", 0, 0.1812, 0.5], ["Zn", "8l", 0, 0.2827, 0.1396], ["Zn", "8l", 0, 0.3599, 0.3434]], "relaxed_in": "r²SCAN", "before_relaxation": {"source": "a calculated one from the Materials Project", "space_group": "Immm", "cell": {"a": 4.336, "b": 8.731, "c": 12.812}, "sites": [["Dy", "2a", 0, 0, 0], ["Dy", "4i", 0, 0, 0.2932], ["Zn", "2d", 0.5, 0, 0.5], ["Zn", "4h", 0, 0.1829, 0.5], ["Zn", "8l", 0, 0.2826, 0.1392], ["Zn", "8l", 0, 0.3598, 0.3425]]}}, "values": {"formation_energy_eV_per_atom": -0.386, "energy_above_hull_meV_per_atom": 0, "band_gap_eV": 0.0, "states_at_fermi_level_per_eV_per_atom": 0.41, "unenhanced_sommerfeld_coefficient_mJ_per_K2_per_mol_of_atoms": 0.96, "density_g_per_cm3": 8.28, "volume_Å3_per_atom": 17.28, "magnetic_order_without_4f_moments": "none", "dimensions_of_bonding": 3, "is_polar": false, "nearest_neighbours_Å": {"Zn–Zn": 2.45, "Dy–Zn": 3.01}, "neighbours": {"Dy1": "16 Zn (4 at 3.05, 8 at 3.19 and 4 at 3.53 Å)", "Dy2": "16 Zn at 3.01 to 3.42 Å", "Zn1": "8 Zn (4 at 2.61 and 4 at 2.68 Å) and 4 Dy at 3.42 Å", "Zn2": "9 Zn (8 at 2.54 to 2.82 and 1 at 3.17 Å) and 4 Dy (2 at 3.09 and 2 at 3.53 Å)", "Zn3": "6 Zn at 2.51 to 2.82 Å and 4 Dy (2 at 3.01, 1 at 3.05 and 1 at 3.15 Å)", "Zn4": "5 Zn at 2.45 to 2.69 Å and 5 Dy (2 at 3.04, 2 at 3.19 and 1 at 3.21 Å)"}, "shortest_distances_of_other_pairs_Å": {"Dy–Dy": 3.75}, "lowest_mixture_of_other_formulas": [{"formula": "DyZn3", "space_group": "Pnma", "share_of_atoms": 0.571, "formation_energy_eV_per_atom": -0.413, "structure_is_from": "the Materials Project"}, {"formula": "DyZn5", "space_group": "P6/mmm", "share_of_atoms": 0.429, "formation_energy_eV_per_atom": -0.346, "structure_is_from": "the Materials Project"}], "energy_above_that_mixture_meV_per_atom": -2}, "notes_on_the_results": {"notes": ["The relaxed crystal is itself among the listed phases, one from the Materials Project, and the Materials Project or the COD lists a sample in its space group.", "No lower state came from starting with parallel spins."]}, "run_times": {"relaxation_and_ground_state": ["The learned potential PET-OMat, first guess at the structure, which DFT may not use (14 atoms): 10 s on 4 vCPUs (AMD EPYC).", "Our DFT code, r²SCAN single point, 4 runs (14 atoms): from 13 s (135 k-points, light settings) to 37 s (48 k-points, spin-polarised) on 4 vCPUs (AMD EPYC), summing to 1.7 min.", "Our DFT code, r²SCAN single point (14 atoms, 400 k-points): 12 s on 16 vCPUs (AMD EPYC).", "Our DFT code, r²SCAN relaxation, 2 runs (14 atoms): 13 s (144 k-points, 6 steps) and 18 s (400 k-points, 5 steps) on 16 vCPUs (AMD EPYC).", "Our DFT code, r²SCAN single point with band energies (14 atoms, 189 k-points, bands at 161 k-points): 14 s on 16 vCPUs (AMD EPYC).", "Together these used 23 vCPU-minutes."]}}